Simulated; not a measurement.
{"formula": "SiAs2", "space_group": "Pa-3", "property": "surface energy and work function", "of": {"face": "(2 0 1)", "termination": "As, with As at 0.11 Å and 2 Si at 0.42 Å beneath it as cut"}, "method": {"name": "r²SCAN on a slab", "program": "dft", "known_error": "In our r²SCAN tests, work functions were 0.2 eV too low on average and up to 0.7 (37 faces of 16 crystals), and five elements' mean surface energies within 21% of measurement; compounds' are untested."}, "notes": ["The surface stress is rough: in our test on one face of a metal, it went from 0.8 to 1.9 N/m with the mesh and the thickness.", "The cut breaks 12.2 Si–As (2.53 Å) and 2.4 As–As (2.40 Å) bonds per nm², for the two new faces together.", "The slab is bare and stoichiometric. A learned potential (PET-OMat) chose its cut and starting positions, from which r²SCAN relaxed it. A reconstruction may have been missed, and no other thickness was tried.", "The remaining notes are on the crystal's structure and ground state.", "A real form can lie above another if it is made at high pressure or temperature. DFT can also misrank two forms, as r²SCAN puts rutile above anatase, and hcp Co above bcc."], "caution": "The crystal's structure or ground state is in some doubt; see the notes after the results.", "structure": {"cell": {"a": 6.055}, "sites": [["Si", "4a", 0, 0, 0], ["As", "8c", 0.3853, 0.3853, 0.3853]], "relaxed_in": "r²SCAN", "starting_structure": "a calculated one from the Materials Project", "slab": {"atoms": 48, "thickness_A": 10.8, "surface_cell": {"a": 6.05, "b": 13.54, "gamma": 90.0}}}, "values": {"surface_energy_J_per_m2": 0.62, "work_function_eV": 4.77, "tensile_surface_stress_averaged_over_directions_N_per_m": 1.5, "outer_atoms_move_out_from_slab_middle_A": {"As": -0.05}}, "ground_state": {"method": "r²SCAN", "program": "dft", "energy_above_hull_meV_per_atom": 146, "magnetic_order": "none"}, "notes_on_the_results": {"notes": ["Relaxing forms new As–As bonds of 2.56 Å in place of severed ones.", "Another cut of this face gives 0.58 J/m².", "The remaining notes are on the crystal's structure and ground state.", "The crystal lies 146 meV per atom above another structure of this formula, one from the Materials Project in space group Pbam, whose strongest bonds, judged by their lengths, form layers."]}, "run_times": {"this_property": ["The learned potential PET-OMat, first guess at the structure, which DFT may not use (12 atoms): 12 s on 4 vCPUs (Intel Xeon).", "The learned potential PET-OMat, screening and relaxations of candidate slabs, 3 runs (at most 112 atoms): from 72 s (1 face) to 2.3 min (8 faces) on 16 vCPUs (AMD EPYC), summing to 5.3 min.", "r²SCAN relaxation in a fixed cell, 4 runs (cell with vacuum): from 36 s (24 atoms, 36 k-points, 5 steps) to 82 s (48 atoms, 18 k-points, 6 steps) on 16 vCPUs (AMD EPYC), summing to 4.6 min.", "r²SCAN single point, 5 runs: from 26 s (12 atoms, 1,008 k-points) to 79 s (48 atoms, 36 k-points, cell with vacuum) on 16 vCPUs (AMD EPYC), summing to 4.2 min.", "r²SCAN single point, 2 runs (12 atoms): 31 s (891 k-points) and 48 s (864 k-points) on 4 vCPUs (AMD EPYC).", "Together these used 3.9 vCPU-hours.", "These runs were for 4 cuts of its faces together."]}}